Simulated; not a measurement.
{"formula": "Pd9Au2Zn", "space_group": "P4/mmm", "property": "relaxed structure and formation energy", "method": {"name": "r²SCAN", "program": "dft", "known_error": "On alloys and other crystals with few anions or none in our tests, it missed measured formation enthalpies by 0.05 eV per atom and volumes by 1.5% on average. Its competing phases and elements may have used any of our builds. Put on one zero, their energies agreed within 0.13 meV per atom in nine of ten, but about one magnetic run in fifty ended in another state."}, "notes": ["A learned potential took the relaxation's first steps, and DFT finished it. No distortion of lower symmetry was looked for, except any that an order of spins or orbitals brings, so the crystal may be unstable against one.", "The values with spin–orbit coupling rest on a further run, with no atom moved. All the others leave it out.", "The hull is built from a list of measured and predicted phases of these elements, in the same method. Most of those were relaxed by a learned potential and then loosely by DFT, which in a few left the potential's cell as it was.", "In our tests the cohesive energies of 22 transition metals missed by 0.4 eV per atom on average, and a compound carries its elements' errors in proportion.", "The states at the Fermi level are averaged over about 0.1 eV.", "A label such as Pd1 counts that element's sites, in the structure's order.", "The formation energy is relative to fcc Pd (ferromagnetic in r²SCAN, unlike the real metal; the moments lower that metal by about 10 meV per Pd atom), fcc Au and hcp Zn.", "Our list of phases has no other structure of this formula, so none was compared."], "structure": {"cell": {"a": 3.937, "c": 11.761}, "sites": [["Pd", "1a", 0, 0, 0], ["Pd", "2e", 0, 0.5, 0.5], ["Pd", "2g", 0, 0, 0.3288], ["Pd", "4i", 0, 0.5, 0.1584], ["Au", "2h", 0.5, 0.5, 0.3297], ["Zn", "1c", 0.5, 0.5, 0]], "relaxed_in": "r²SCAN", "before_relaxation": {"source": "a calculated one from the Alexandria database", "space_group": "P4/mmm", "cell": {"a": 3.986, "c": 11.831}, "sites": [["Pd", "1a", 0, 0, 0], ["Pd", "2e", 0, 0.5, 0.5], ["Pd", "2g", 0, 0, 0.3294], ["Pd", "4i", 0, 0.5, 0.159], ["Au", "2h", 0.5, 0.5, 0.3298], ["Zn", "1c", 0.5, 0.5, 0]]}}, "values": {"formation_energy_eV_per_atom": -0.154, "energy_above_hull_meV_per_atom": 7, "cohesive_energy_eV_per_atom": 3.92, "band_gap_eV": 0.0, "states_at_fermi_level_per_eV_per_atom": 1.09, "unenhanced_sommerfeld_coefficient_mJ_per_K2_per_mol_of_atoms": 2.56, "density_g_per_cm3": 12.91, "volume_Å3_per_atom": 15.19, "magnetic_order": "none", "formation_energy_with_spin_orbit_eV_per_atom": -0.158, "band_gap_with_spin_orbit_eV": 0.0, "states_at_fermi_level_with_spin_orbit_per_eV_per_atom": 1.11, "dimensions_of_bonding": 3, "is_polar": false, "nearest_neighbours_Å": {"Pd–Pd": 2.71, "Pd–Zn": 2.71, "Pd–Au": 2.78}, "neighbours": {"Pd1": "8 Pd at 2.71 Å and 4 Zn at 2.78 Å [cuboctahedron]", "Pd2": "8 Pd (4 at 2.78 and 4 at 2.82 Å) and 4 Au at 2.81 Å [cuboctahedron]", "Pd3": "4 Au at 2.78 Å and 8 Pd (4 at 2.81 and 4 at 2.82 Å) [cuboctahedron]", "Pd4": "8 Pd (2 at 2.71, 4 at 2.78 and 2 at 2.81 Å), 2 Zn at 2.71 Å and 2 Au at 2.82 Å [cuboctahedron]", "Au": "12 Pd (4 at 2.78, 4 at 2.81 and 4 at 2.82 Å) [cuboctahedron]", "Zn": "12 Pd (8 at 2.71 and 4 at 2.78 Å) [cuboctahedron]"}, "shortest_distances_of_other_pairs_Å": {"Au–Zn": 3.88, "Au–Au": 3.94, "Zn–Zn": 3.94}, "lowest_mixture_of_other_formulas": [{"formula": "Pd8Zn", "space_group": "I4/mmm", "share_of_atoms": 0.625, "formation_energy_eV_per_atom": -0.166, "structure_is_from": "OQMD"}, {"formula": "PdAu", "space_group": "I4_1/amd", "share_of_atoms": 0.333, "formation_energy_eV_per_atom": -0.111, "structure_is_from": "our own calculations"}, {"formula": "Pd2Zn", "space_group": "Pnma", "share_of_atoms": 0.042, "formation_energy_eV_per_atom": -0.48, "structure_is_from": "the Materials Project"}], "energy_above_that_mixture_meV_per_atom": 7}, "notes_on_the_results": {"notes": ["The relaxed crystal is itself among the listed phases, one from Alexandria.", "No lower state came from starting with parallel or opposed spins. The relaxation ended with a net 0.33 μB in its cell of 12 atoms, which counts as only a trace, so the final run had no spin."]}, "run_times": {"relaxation_and_ground_state": ["The learned potential PET-MAD, first guess at the structure, which DFT may not use (12 atoms): 17 s on 4 vCPUs (AMD EPYC).", "r²SCAN single point, 11 runs (12 atoms): from 7 s (243 k-points, light settings) to 29 s (243 k-points, spin-polarised, light settings) on 4 vCPUs (AMD EPYC), summing to 3.7 min.", "r²SCAN single point, 2 runs (12 atoms, 243 k-points, spin-polarised, light settings): 15 to 20 s each on 16 vCPUs (AMD EPYC).", "r²SCAN relaxation, 3 runs (12 atoms, 5 steps): from 16 s (486 k-points) to 24 s (196 k-points, spin-polarised) on 16 vCPUs (AMD EPYC), summing to 62 s.", "r²SCAN single point with band energies (12 atoms, 256 k-points, bands at 126 k-points): 12 s on 16 vCPUs (AMD EPYC).", "r²SCAN single point with density of states (12 atoms, 128 k-points, 1,024-point k-mesh for the density of states): 18 s on 16 vCPUs (AMD EPYC).", "r²SCAN+SOC single point with density of states (12 atoms, 128 k-points, 1,024-point k-mesh for the density of states): 31 s on 16 vCPUs (AMD EPYC).", "Together these used 58 vCPU-minutes."]}}